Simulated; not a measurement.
{"formula": "CsRhIrSb2", "space_group": "I-4m2", "property": "Mössbauer parameters", "of": {"nucleus": "121Sb"}, "method": {"name": "r²SCAN+rVV10", "program": "dft", "known_error": "In our tests its isomer shifts missed 16 measured ones by 0.5 mm/s on average, and its quadrupole couplings missed 83 measured ones of various elements, three of them Sb's, by 10% in the median."}, "notes": ["The parameters are for atoms at rest. Velocities are for the γ ray of 37.13 keV. The coupling is eQVzz, for the ground level's tabulated quadrupole moment Q of −543 mb (Stone, IAEA, INDC(NDS)-0833, 2021).", "The isomer shift is against InSb, from the density at the nucleus by a straight line that is fitted to the measured shifts of 16 sites. In our tests that line put InSb itself at +0.47 mm/s, and not at zero. How well it ranks similar crystals hasn't been tested.", "Spin–orbit coupling is left out, which can move the gradients at and beside Ir and Sb. In our tests it moved some heavy elements' by next to nothing, and Bi's in Bi₂Se₃ by over half."], "structure": {"cell": {"a": 4.164, "c": 15.742}, "sites": [["Cs", "2a", 0, 0, 0], ["Rh", "2c", 0, 0.5, 0.25], ["Ir", "2d", 0, 0.5, 0.75], ["Sb", "4e", 0, 0, 0.3471]], "relaxed_in": "r²SCAN+rVV10", "starting_structure": "a calculated one from the Open Quantum Materials Database"}, "values": {"sites": {"Sb": {"isomer_shift_mm_per_s": 0.63, "quadrupole_coupling_mm_per_s": 4.25, "Vzz_1e21_V_per_m2": -9.7, "asymmetry": 0.1, "Vzz_axis": "along c"}}}, "ground_state": {"method": "r²SCAN+rVV10", "program": "dft", "energy_above_hull_meV_per_atom": 0, "magnetic_order": "none"}, "notes_on_the_results": {"notes": ["By Löwdin's projections, Sb's valence shell holds 1.59 s and 3.33 p electrons, of which the p orbital along the axis of Vzz holds 1.16 electrons, and the two across it 1.08 each on average. These counts move charge from anions to cations, so they compare only between sites with like neighbours, and to about 0.03 electron. In our tests an imbalance of under 0.2 electron followed the gradient poorly. In a few test crystals an s electron was worth about −19 mm/s of shift, and a p electron +1."]}, "run_times": {"this_property": ["r²SCAN+rVV10 single point with electric field gradients (5 atoms, 3,087 k-points): 15 s on 16 vCPUs (Intel Xeon).", "r²SCAN+rVV10 single point with electric field gradients (5 atoms, 1,600 k-points): 40 s on 4 vCPUs (Intel Xeon).", "r²SCAN+rVV10 single point (5 atoms, 800 k-points): 47 s on 4 vCPUs (Intel Xeon).", "Together these used 9.8 vCPU-minutes."]}}